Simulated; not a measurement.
{"formula": "Ba2NiCuZn6", "space_group": "Fm-3m", "property": "electric field gradients and quadrupole couplings", "method": {"name": "r²SCAN", "program": "dft", "known_error": "In our tests on 74 crystals, 83 quadrupole couplings of various elements lay typically 10% from the measured ones, and within 25% four times in five, though small ones can be far off."}, "notes": ["The gradients are for atoms at rest. Vzz is the tensor's principal value of largest size. A coupling is the size of eQVzz/h, for the isotope's tabulated quadrupole moment Q (Stone, IAEA, INDC(NDS)-0833, 2021)."], "structure": {"cell": {"a": 9.504}, "sites": [["Ba", "8c", 0.25, 0.25, 0.25], ["Ni", "4a", 0, 0, 0], ["Cu", "4b", 0.5, 0.5, 0.5], ["Zn", "24e", 0.2464, 0, 0]], "relaxed_in": "r²SCAN", "starting_structure": "a calculated one from the Alexandria database"}, "values": {"sites": {"Ba": {"Vzz_1e21_V_per_m2": 0.0}, "Ni": {"Vzz_1e21_V_per_m2": 0.0}, "Cu": {"Vzz_1e21_V_per_m2": 0.0}, "Zn": {"Vzz_1e21_V_per_m2": -11.1, "asymmetry": 0.0, "Vzz_axis": "along ⟨100⟩ (along its bonds to Cu and Ni)", "isotope": "67Zn", "quadrupole_coupling_size_MHz": 32.8, "highest_NQR_line_MHz": 9.83}}}, "ground_state": {"method": "r²SCAN", "program": "dft", "energy_above_hull_meV_per_atom": 76, "magnetic_order": "none"}, "notes_on_the_results": {"notes": ["Among the atoms of Zn, Vzz lies along 3 different directions."]}, "run_times": {"this_property": ["r²SCAN single point with electric field gradients, 2 runs (10 atoms): 23 s (1,024 k-points) and 32 s (12×12×12 k-mesh) on 4 vCPUs (AMD EPYC)."]}}